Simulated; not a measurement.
{"formula": "ZrNiPtZn", "space_group": "I-4m2", "property": "Bader charges", "method": {"name": "r²SCAN, with Bader's analysis of the density", "program": "our DFT code", "known_error": "In our tests on over 100 crystals, our DFT code's and VASP's mean charges of an element differed by 0.01 e in the median, and by about 0.3 e at most, in perchlorates, where our DFT code's match a calculation with all the electrons."}, "notes": ["A Bader charge is not an oxidation state: in a salt it's usually smaller, and in an alloy it also counts how the atoms share the space.", "Our own script averages the atoms' charges, and gives any maximum of the density on a bond between two like atoms of a non-metal or metalloid to those atoms.", "Electrons between the atoms, as in an electride, count as an atom's unless the density has a maximum there.", "The values leave out spin–orbit coupling."], "caution": "The crystal's structure or ground state is in some doubt; see the notes after the results.", "structure": {"cell": {"a": 4.041, "c": 7.426}, "sites": [["Zr", "2a", 0, 0, 0], ["Ni", "2c", 0, 0.5, 0.25], ["Pt", "2d", 0, 0.5, 0.75], ["Zn", "2b", 0, 0, 0.5]], "relaxed_in": "r²SCAN", "starting_structure": "a calculated one from the Alexandria database"}, "values": {"mean_charges_e": {"Zr": 1.69, "Ni": -0.37, "Pt": -1.46, "Zn": 0.13}, "mean_basin_volumes_Å3": {"Zr": 12.5, "Ni": 13.9, "Pt": 21.6, "Zn": 12.7}}, "ground_state": {"method": "r²SCAN", "program": "our DFT code", "energy_above_hull_meV_per_atom": 71, "magnetic_order": "antiferromagnetic", "kind_of_order_is_decided_in_this_method": false}, "notes_on_the_results": {"notes": ["The remaining notes are on the crystal's structure and ground state.", "The magnetic order is undecided, since the lowest states are too close to rank with confidence. DFT often gives a metal weak moments that the real one lacks, so this one's may not be real."]}, "run_times": {"this_property": ["Our DFT code, r²SCAN single point with Bader charges (8 atoms, 1,728 k-points, spin-polarised): 40 s on 16 vCPUs (AMD EPYC)."]}}